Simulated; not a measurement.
{"formula": "HoHg2", "space_group": "P6/mmm", "property": "magnetic moments under pressure", "method": {"name": "r²SCAN, from cells of slightly less and more volume with the shape and atoms relaxed, at 0 K", "program": "our DFT code", "known_error": "In our tests of r²SCAN on three strongly magnetic metals, the net moment's fall with pressure was within 12% of the measured one in two of them, but three times too small in YFe₂, and in 29 crystals whose d ln m/d ln V was 1 or more, another meta-GGA found no magnetic order in half, and typically differed by a factor of two in the rest; none of those tests used our PAW files with 4f in the core."}, "notes": ["The values leave out spin–orbit coupling.", "The remaining notes are on the crystal's structure and ground state.", "Ho is calculated as trivalent, with its 4f electrons held in the core, so their moment and levels are left out. Its PAW file is pslibrary's, regenerated with an added f projector that was set by agreement with VASP.", "The ground state's values with spin–orbit coupling are our DFT code's without it, plus the changes that VASP finds in r²SCAN, since our DFT code can't add it with our PAW files that hold 4f electrons in the core."], "caution": "The crystal's structure or ground state is in some doubt; see the notes after the results.", "values": {"log_moment_slope_with_log_volume": -0.9, "hydrostatic_bulk_modulus_GPa": 73.4}, "structure": {"cell": {"a": 4.852, "c": 3.437}, "sites": [["Ho", "1a", 0, 0, 0], ["Hg", "2d", "1/3", "2/3", 0.5]], "relaxed_in": "r²SCAN", "starting_structure": "a measured one from the Crystallography Open Database"}, "ground_state": {"method": "r²SCAN", "program": "our DFT code", "energy_above_hull_meV_per_atom": 17, "magnetic_order_without_4f_moments": "ferromagnetic"}, "notes_on_the_results": {"notes": ["With 2% less and more volume (steps of 0.02 in ln V), and the shape and atoms relaxed, in the same magnetic order, the pressure changes by +1.53 and −1.40 GPa, which is a bulk modulus of 73.4 GPa. Each 1% of volume changes a by 0.23% and c by 0.55%.", "The integral of the spin density's size, which is 0.07 μB per atom, changes by +2.06% when squeezed and by −1.55% when stretched, so d ln m/d ln V is −0.90. The net moment changes by +0.005 and −0.004 μB per formula unit.", "The remaining notes are on the crystal's structure and ground state.", "Learned potentials relaxed some other structures of this formula and put them higher, and DFT didn't calculate them, so one may still be lower.", "DFT often gives a metal weak moments, outside its 4f shells, that the real one lacks, so this one's may not be real."]}, "run_times": {"this_property": ["Our DFT code, r²SCAN relaxation in a fixed cell, 5 runs (3 atoms, 3,724 k-points, spin-polarised, 1 step): 13 to 22 s each on 16 vCPUs (AMD EPYC), summing to 80 s."]}}